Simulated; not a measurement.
{"formula": "CsLiTiBr6", "space_group": "P312", "property": "spin–orbit splittings at the band edges", "method": {"name": "r²SCAN with spin–orbit coupling", "program": "dft", "known_error": "In our tests on 11 semiconductors with no atom heavier than tellurium, r²SCAN's split-off energies were typically 5% under the measured ones (in Carrier and Wei, arXiv:cond-mat/0403409), while its gaps are usually too narrow, and its spin splittings have had only one test against measurement (Sakano et al., arXiv:1205.3005)."}, "notes": ["The bands, and so the gap, were made self-consistent with spin–orbit coupling, with no atom moved.", "The remaining notes are on the crystal's structure and ground state.", "The gap of a halide in r²SCAN+rVV10 is typically 25 to 35% too narrow, by our tests."], "values": {"r²SCAN_gap_without_the_coupling_eV": 1.97, "r²SCAN_gap_with_the_coupling_eV": 1.82, "valence_top_at": "Γ", "conduction_bottom_at": "Γ", "valence_spin_splitting_meV": 4, "valence_spin_splitting_coefficient_α_eV_Å": "under 0.05", "conduction_spin_splitting_meV": 0, "conduction_spin_splitting_coefficient_α_eV_Å": "under 0.05"}, "structure": {"cell": {"a": 6.72, "c": 8.084}, "sites": [["Cs", "1a", 0, 0, 0], ["Li", "1d", "1/3", "2/3", 0.5], ["Ti", "1f", "2/3", "1/3", 0.5], ["Br", "6l", 0.3731, 0.0186, 0.6804]], "relaxed_in": "r²SCAN+rVV10", "starting_structure": "a calculated one from the Alexandria database"}, "ground_state": {"method": "r²SCAN+rVV10", "program": "dft", "energy_above_hull_meV_per_atom": 71, "magnetic_order": "none"}, "notes_on_the_results": {"notes": ["Without the coupling, the conduction edge at M has three levels within 214 meV. With it, the second pair of levels there lies 143 meV higher than the first, and the third 225 meV higher. The closest fit to one threefold level has a split-off energy of 58 meV. That doesn't count as a value, since unrelated levels can fit an energy so far under their spread by chance.", "Without the coupling, the valence edge isn't a threefold level that lies clear of the other bands, so it gets no split-off energy.", "Spins at the valence edge: the band's two branches lie 4.1 meV apart. The edge lies 0.130 Å⁻¹ from Γ, where time reversal makes them meet, and under 1 meV higher than the band there. Near Γ they have no splitting that is linear in k, or one with a coefficient under 0.05 eV Å. The fit gives about 0.019, which is too small to be resolved here.", "Spins at the conduction edge: the band's two branches lie within 1 meV of each other. Near Γ they have no splitting that is linear in k, or one with a coefficient under 0.05 eV Å. The fit gives about 0.008, which is too small to be resolved here."]}, "run_times": {"this_property": ["r²SCAN single point, 2 runs (9 atoms): 12 s (48 k-points) and 19 s (150 k-points) on 4 vCPUs (Intel Xeon).", "r²SCAN single point with band energies, 2 runs (9 atoms, 48 k-points): 15 s (bands at 21 k-points) and 19 s (bands at 39 k-points) on 4 vCPUs (Intel Xeon).", "r²SCAN+SOC single point with band energies (9 atoms, 48 k-points, with a search for the band edges over many further k-points): 26 s on 16 vCPUs (Intel Xeon).", "Together these used 11 vCPU-minutes."]}}